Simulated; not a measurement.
{"material": "amorphous Si₀.₅Zr₀.₅O₁.₄₅N₀.₃₆ on GaN", "family": "amorphous insulators on GaN and silicon carbide", "design": {"channel": "GaN", "host": "Zr", "guest": "Si", "share": 0.5, "nitrogen": 0.2}, "what": "one periodic stack of amorphous Si₀.₅Zr₀.₅O₁.₄₅N₀.₃₆ and GaN(0001), with two interfaces", "formula": "Ga120Zr20H18N136O65Si20", "method": "Quenched from the melt with the learned potential PET-MAD, and partly relaxed in r²SCAN with the channel's inner planes held. The barriers use this stack's line-up, HSE06 edges for the channel, and dielectric-dependent PBE0 edges for the vibrating glass. The channel is two mirrored halves, whose backs are capped with hydrogen and face each other across a gap.", "check_against_measurements": {"summary": "Barriers for holes were compared with 18 photoemission values from three groups, mostly of simple oxides on GaN. A change of insulator within one group's values was 0.63 eV off, against 1.03 eV for predicting no change, but among the metal oxides alone it was hardly better than predicting no change. Barriers for electrons failed the same check (1.6 eV off, no better than no change), and oxynitrides, the interface's own dipole and the other properties are unchecked.", "properties": {"barrier for holes": {"bar": "missed, with an error in a change of 0.63 eV, where 0.5 was allowed and predicting no change gives 1.03", "least_change_taken_as_resolved": "0.65 eV"}}, "failed": {"barrier for electrons": "an error in a change of 1.63 eV, against a bar of 0.50 and 1.60 for predicting no change"}}, "known_limit": "Against 12 measured cases on GaN and SiC, ten of this method's conduction edges were within about 0.8 eV, as often high as low. MgO's was about 3 eV too low, and that of an oxide of Al and Ti 1.5 eV too high. So a change in the barrier for electrons between insulators was no better than predicting none.", "caveats": ["By our own rule, a cell is partly crystallised if its cations' strongest Bragg peak is over half a perfect crystal's. Glassy ones have 0.15 to 0.4 of it, and some lie between.", "The hybrid's gaps of these glasses can miss those of real films by about 2 eV either way. Silica's is 9.9 eV against a measured 8.9 (Afanas'ev and Stesmans, 2000), and MgO's barriers on GaN are 2.3 eV for holes and 0.1 for electrons, against a measured 1.2 and 2.8 (Supardan and colleagues, 2019)."], "against_photoemission": "This very pair wasn't compared. In the check's SiO₂ on GaN, the barrier for holes is within 0.1 eV of the median of 2 series of measurements (whose values span 1.2 eV). In the check's ZrO₂ on GaN, the insulator's conduction edge over the channel's valence edge is 0.32 eV below one group's measured value, and the barrier for holes is 0.75 eV above one group's measured value. Nitrogen moves the valence edge, and this design may miss by another amount.", "quench_ps": 13.8, "partly_crystallised": false, "strongest_bragg_peak_of_the_cations": 0.334, "barriers_ev": {"electrons": 2.333, "holes": 0.267}, "r2scan_gap_at_one_k_point_ev": 1.741, "largest_force_left_ev_angstrom": 0.083, "structure_from_learned_potential": {"lattice_angstrom": [[9.567, 5.524, 0.0], [-9.567, 5.524, 0.0], [0.0, 0.0, 45.077]], "sites_fractional": [["Ga", 0.998, 0.499, 0.6212], ["Ga", 0.165, 0.8388, 0.6264], ["Ga", 0.003, 0.007, 0.6206], ["Ga", 0.1715, 0.3354, 0.623], ["Ga", 0.3266, 0.6654, 0.6259], ["Ga", 0.3394, 0.1759, 0.6244], ["Ga", 0.5062, 0.502, 0.6218], ["Ga", 0.6513, 0.8256, 0.6236], ["Ga", 0.4984, 0.9993, 0.6238], ["Ga", 0.6641, 0.3309, 0.62], ["Ga", 0.83, 0.6676, 0.6151], ["Ga", 0.8322, 0.1689, 0.6218], ["N", 0.1628, 0.6699, 0.6097], ["N", 0.3321, 0.0028, 0.6102], ["N", 0.1725, 0.1721, 0.6071], ["N", 0.3382, 0.5059, 0.6093], ["N", 0.4895, 0.8302, 0.6081], ["N", 0.5012, 0.3351, 0.6065], ["N", 0.6669, 0.6721, 0.6064], ["N", 0.8257, 0.9964, 0.6103], ["N", 0.6652, 0.1638, 0.6074], ["N", 0.8325, 0.5012, 0.607], ["N", 0.9991, 0.8362, 0.6083], ["N", 0.0017, 0.3342, 0.6082], ["Ga", 0.1675, 0.6682, 0.5658], ["Ga", 0.3335, 0.0008, 0.5662], ["Ga", 0.1691, 0.1686, 0.5646], ["Ga", 0.334, 0.5017, 0.5657], ["Ga", 0.4976, 0.8326, 0.5653], ["Ga", 0.4991, 0.3329, 0.5642], ["Ga", 0.665, 0.6674, 0.5635], ["Ga", 0.8315, 0.9989, 0.5655], ["Ga", 0.6658, 0.1651, 0.5645], ["Ga", 0.8333, 0.4988, 0.5635], ["Ga", 0.0024, 0.8352, 0.5643], ["Ga", 0.0008, 0.3332, 0.5648], ["N", 0.0, 0.5, 0.5506], ["N", 0.1667, 0.8333, 0.5506], ["N", 0.0, 0.0, 0.5506], ["N", 0.1667, 0.3333, 0.5506], ["N", 0.3333, 0.6667, 0.5506], ["N", 0.3333, 0.1667, 0.5506], ["N", 0.5, 0.5, 0.5506], ["N", 0.6667, 0.8333, 0.5506], ["N", 0.5, 0.0, 0.5506], ["N", 0.6667, 0.3333, 0.5506], ["N", 0.8333, 0.6667, 0.5506], ["N", 0.8333, 0.1667, 0.5506], ["Ga", 0.0, 0.5, 0.5072], ["Ga", 0.1667, 0.8333, 0.5072], ["Ga", 0.0, 0.0, 0.5072], ["Ga", 0.1667, 0.3333, 0.5072], ["Ga", 0.3333, 0.6667, 0.5072], ["Ga", 0.3333, 0.1667, 0.5072], ["Ga", 0.5, 0.5, 0.5072], ["Ga", 0.6667, 0.8333, 0.5072], ["Ga", 0.5, 0.0, 0.5072], ["Ga", 0.6667, 0.3333, 0.5072], ["Ga", 0.8333, 0.6667, 0.5072], ["Ga", 0.8333, 0.1667, 0.5072], ["N", 0.1667, 0.6667, 0.493], ["N", 0.3333, 1.0, 0.493], ["N", 0.1667, 0.1667, 0.493], ["N", 0.3333, 0.5, 0.493], ["N", 0.5, 0.8333, 0.493], ["N", 0.5, 0.3333, 0.493], ["N", 0.6667, 0.6667, 0.493], ["N", 0.8333, 1.0, 0.493], ["N", 0.6667, 0.1667, 0.493], ["N", 0.8333, 0.5, 0.493], ["N", 0.0, 0.8333, 0.493], ["N", 1.0, 0.3333, 0.493], ["Ga", 0.1667, 0.6667, 0.4496], ["Ga", 0.3333, 1.0, 0.4496], ["Ga", 0.1667, 0.1667, 0.4496], ["Ga", 0.3333, 0.5, 0.4496], ["Ga", 0.5, 0.8333, 0.4496], ["Ga", 0.5, 0.3333, 0.4496], ["Ga", 0.6667, 0.6667, 0.4496], ["Ga", 0.8333, 1.0, 0.4496], ["Ga", 0.6667, 0.1667, 0.4496], ["Ga", 0.8333, 0.5, 0.4496], ["Ga", 0.0, 0.8333, 0.4496], ["Ga", 1.0, 0.3333, 0.4496], ["N", 0.0, 0.5, 0.4354], ["N", 0.1667, 0.8333, 0.4354], ["N", 0.0, 0.0, 0.4354], ["N", 0.1667, 0.3333, 0.4354], ["N", 0.3333, 0.6667, 0.4354], ["N", 0.3333, 0.1667, 0.4354], ["N", 0.5, 0.5, 0.4354], ["N", 0.6667, 0.8333, 0.4354], ["N", 0.5, 0.0, 0.4354], ["N", 0.6667, 0.3333, 0.4354], ["N", 0.8333, 0.6667, 0.4354], ["N", 0.8333, 0.1667, 0.4354], ["Ga", 0.0, 0.5, 0.392], ["Ga", 0.1667, 0.8333, 0.392], ["Ga", 0.0, 0.0, 0.392], ["Ga", 0.1667, 0.3333, 0.392], ["Ga", 0.3333, 0.6667, 0.392], ["Ga", 0.3333, 0.1667, 0.392], ["Ga", 0.5, 0.5, 0.392], ["Ga", 0.6667, 0.8333, 0.392], ["Ga", 0.5, 0.0, 0.392], ["Ga", 0.6667, 0.3333, 0.392], ["Ga", 0.8333, 0.6667, 0.392], ["Ga", 0.8333, 0.1667, 0.392], ["N", 0.1667, 0.6667, 0.3778], ["N", 0.3333, 1.0, 0.3778], ["N", 0.1667, 0.1667, 0.3778], ["N", 0.3333, 0.5, 0.3778], ["N", 0.5, 0.8333, 0.3778], ["N", 0.5, 0.3333, 0.3778], ["N", 0.6667, 0.6667, 0.3778], ["N", 0.8333, 1.0, 0.3778], ["N", 0.6667, 0.1667, 0.3778], ["N", 0.8333, 0.5, 0.3778], ["N", 0.0, 0.8333, 0.3778], ["N", 1.0, 0.3333, 0.3778], ["H", 0.3333, 1.0, 0.3551], ["H", 0.1667, 0.1667, 0.3551], ["H", 0.3333, 0.5, 0.3551], ["H", 0.5, 0.8333, 0.3551], ["H", 0.6667, 0.6667, 0.3551], ["H", 0.6667, 0.1667, 0.3551], ["H", 0.8333, 0.5, 0.3551], ["H", 0.0, 0.8333, 0.3551], ["H", 1.0, 0.3333, 0.3551], ["Ga", 0.989, 0.4909, 0.0005], ["Ga", 0.165, 0.826, 0.0032], ["Ga", 0.9984, 0.9965, 0.0043], ["Ga", 0.1747, 0.3353, 0.9952], ["Ga", 0.3352, 0.6696, 0.9957], ["Ga", 0.331, 0.161, 0.0008], ["Ga", 0.4983, 0.5007, 0.0009], ["Ga", 0.6652, 0.8348, 0.002], ["Ga", 0.5054, 0.0019, 0.995], ["Ga", 0.6625, 0.3338, 0.9997], ["Ga", 0.8305, 0.665, 0.0064], ["Ga", 0.8335, 0.1641, 0.9996], ["N", 0.1622, 0.6567, 0.0138], ["N", 0.3352, 0.9944, 0.0134], ["N", 0.166, 0.1665, 0.0139], ["N", 0.3324, 0.5024, 0.0128], ["N", 0.498, 0.8353, 0.0132], ["N", 0.4957, 0.3319, 0.0139], ["N", 0.6635, 0.6657, 0.0162], ["N", 0.8332, 0.9989, 0.0153], ["N", 0.6673, 0.1688, 0.0133], ["N", 0.8283, 0.4967, 0.0156], ["N", 0.0002, 0.8314, 0.0169], ["N", 0.0041, 0.3304, 0.0121], ["Ga", 0.1668, 0.6643, 0.0573], ["Ga", 0.3351, 0.9995, 0.0572], ["Ga", 0.1676, 0.1684, 0.0575], ["Ga", 0.3324, 0.5007, 0.0565], ["Ga", 0.4983, 0.8337, 0.0566], ["Ga", 0.4999, 0.3336, 0.0575], ["Ga", 0.665, 0.6665, 0.0589], ["Ga", 0.8328, 0.0001, 0.0584], ["Ga", 0.6661, 0.1661, 0.0567], ["Ga", 0.8328, 0.4982, 0.0587], ["Ga", 0.0009, 0.8337, 0.0596], ["Ga", 0.0015, 0.3325, 0.0565], ["N", 0.0, 0.5, 0.0718], ["N", 0.1667, 0.8333, 0.0718], ["N", 0.0, 0.0, 0.0718], ["N", 0.1667, 0.3333, 0.0718], ["N", 0.3333, 0.6667, 0.0718], ["N", 0.3333, 0.1667, 0.0718], ["N", 0.5, 0.5, 0.0718], ["N", 0.6667, 0.8333, 0.0718], ["N", 0.5, 0.0, 0.0718], ["N", 0.6667, 0.3333, 0.0718], ["N", 0.8333, 0.6667, 0.0718], ["N", 0.8333, 0.1667, 0.0718], ["Ga", 0.0, 0.5, 0.1152], ["Ga", 0.1667, 0.8333, 0.1152], ["Ga", 0.0, 0.0, 0.1152], ["Ga", 0.1667, 0.3333, 0.1152], ["Ga", 0.3333, 0.6667, 0.1152], ["Ga", 0.3333, 0.1667, 0.1152], ["Ga", 0.5, 0.5, 0.1152], ["Ga", 0.6667, 0.8333, 0.1152], ["Ga", 0.5, 0.0, 0.1152], ["Ga", 0.6667, 0.3333, 0.1152], ["Ga", 0.8333, 0.6667, 0.1152], ["Ga", 0.8333, 0.1667, 0.1152], ["N", 0.1667, 0.6667, 0.1294], ["N", 0.3333, 1.0, 0.1294], ["N", 0.1667, 0.1667, 0.1294], ["N", 0.3333, 0.5, 0.1294], ["N", 0.5, 0.8333, 0.1294], ["N", 0.5, 0.3333, 0.1294], ["N", 0.6667, 0.6667, 0.1294], ["N", 0.8333, 1.0, 0.1294], ["N", 0.6667, 0.1667, 0.1294], ["N", 0.8333, 0.5, 0.1294], ["N", 0.0, 0.8333, 0.1294], ["N", 1.0, 0.3333, 0.1294], ["Ga", 0.1667, 0.6667, 0.1728], ["Ga", 0.3333, 1.0, 0.1728], ["Ga", 0.1667, 0.1667, 0.1728], ["Ga", 0.3333, 0.5, 0.1728], ["Ga", 0.5, 0.8333, 0.1728], ["Ga", 0.5, 0.3333, 0.1728], ["Ga", 0.6667, 0.6667, 0.1728], ["Ga", 0.8333, 1.0, 0.1728], ["Ga", 0.6667, 0.1667, 0.1728], ["Ga", 0.8333, 0.5, 0.1728], ["Ga", 0.0, 0.8333, 0.1728], ["Ga", 1.0, 0.3333, 0.1728], ["N", 0.0, 0.5, 0.187], ["N", 0.1667, 0.8333, 0.187], ["N", 0.0, 0.0, 0.187], ["N", 0.1667, 0.3333, 0.187], ["N", 0.3333, 0.6667, 0.187], ["N", 0.3333, 0.1667, 0.187], ["N", 0.5, 0.5, 0.187], ["N", 0.6667, 0.8333, 0.187], ["N", 0.5, 0.0, 0.187], ["N", 0.6667, 0.3333, 0.187], ["N", 0.8333, 0.6667, 0.187], ["N", 0.8333, 0.1667, 0.187], ["Ga", 0.0, 0.5, 0.2305], ["Ga", 0.1667, 0.8333, 0.2305], ["Ga", 0.0, 0.0, 0.2305], ["Ga", 0.1667, 0.3333, 0.2305], ["Ga", 0.3333, 0.6667, 0.2305], ["Ga", 0.3333, 0.1667, 0.2305], ["Ga", 0.5, 0.5, 0.2305], ["Ga", 0.6667, 0.8333, 0.2305], ["Ga", 0.5, 0.0, 0.2305], ["Ga", 0.6667, 0.3333, 0.2305], ["Ga", 0.8333, 0.6667, 0.2305], ["Ga", 0.8333, 0.1667, 0.2305], ["N", 0.1667, 0.6667, 0.2447], ["N", 0.3333, 1.0, 0.2447], ["N", 0.1667, 0.1667, 0.2447], ["N", 0.3333, 0.5, 0.2447], ["N", 0.5, 0.8333, 0.2447], ["N", 0.5, 0.3333, 0.2447], ["N", 0.6667, 0.6667, 0.2447], ["N", 0.8333, 1.0, 0.2447], ["N", 0.6667, 0.1667, 0.2447], ["N", 0.8333, 0.5, 0.2447], ["N", 0.0, 0.8333, 0.2447], ["N", 1.0, 0.3333, 0.2447], ["H", 0.3333, 1.0, 0.2673], ["H", 0.1667, 0.1667, 0.2673], ["H", 0.3333, 0.5, 0.2673], ["H", 0.5, 0.8333, 0.2673], ["H", 0.6667, 0.6667, 0.2673], ["H", 0.6667, 0.1667, 0.2673], ["H", 0.8333, 0.5, 0.2673], ["H", 0.0, 0.8333, 0.2673], ["H", 1.0, 0.3333, 0.2673], ["N", 0.5735, 0.765, 0.6628], ["O", 0.3159, 0.0507, 0.7214], ["O", 0.6973, 0.6798, 0.9155], ["O", 0.846, 0.2048, 0.6638], ["O", 0.8297, 0.1355, 0.9597], ["O", 0.2518, 0.2433, 0.8274], ["Si", 0.842, 0.7491, 0.7206], ["O", 0.4607, 0.3498, 0.9135], ["N", 0.0871, 0.972, 0.8014], ["O", 0.0108, 0.9631, 0.9622], ["Si", 0.946, 0.6211, 0.8327], ["N", 0.5369, 0.0271, 0.953], ["Zr", 0.1077, 0.2964, 0.7444], ["O", 0.6658, 0.6828, 0.7142], ["O", 0.5423, 0.8149, 0.8045], ["Si", 0.3329, 0.7631, 0.7386], ["Si", 0.5614, 0.6294, 0.6825], ["O", 0.7099, 0.9733, 0.6996], ["Si", 0.796, 0.4104, 0.9367], ["Zr", 0.2606, 0.9324, 0.8084], ["Zr", 0.1347, 0.619, 0.9349], ["O", 0.1406, 0.4494, 0.713], ["O", 0.0033, 0.1683, 0.9072], ["O", 0.3562, 0.8939, 0.7605], ["O", 0.657, 0.3601, 0.9588], ["O", 0.1896, 0.3588, 0.6628], ["O", 0.9156, 0.1898, 0.7246], ["N", 0.4278, 0.548, 0.8391], ["O", 0.7204, 0.407, 0.7602], ["Si", 0.7499, 0.451, 0.7258], ["O", 0.3088, 0.3477, 0.7543], ["N", 0.3248, 0.6871, 0.9541], ["N", 0.3732, 0.2126, 0.6667], ["O", 0.0854, 0.4418, 0.9146], ["O", 0.9499, 0.4816, 0.8282], ["O", 0.5634, 0.6069, 0.7768], ["Zr", 0.3685, 0.4565, 0.9218], ["Si", 0.5563, 0.9305, 0.8298], ["Si", 0.4997, 0.6805, 0.8657], ["O", 0.7349, 0.0174, 0.7645], ["N", 0.2212, 0.3276, 0.9539], ["O", 0.1809, 0.7125, 0.7257], ["Si", 0.5583, 0.8885, 0.6845], ["O", 0.9343, 0.4685, 0.9597], ["Zr", 0.8519, 0.0485, 0.8725], ["O", 0.4728, 0.8123, 0.8573], ["O", 0.7546, 0.2312, 0.799], ["O", 0.8, 0.342, 0.7113], ["Si", 0.269, 0.388, 0.8431], ["Zr", 0.7895, 0.2154, 0.7528], ["O", 0.4532, 0.8238, 0.7134], ["Si", 0.7041, 0.1009, 0.9368], ["Zr", 0.6925, 0.8315, 0.7711], ["Zr", 0.8344, 0.7037, 0.8838], ["O", 0.2706, 0.9916, 0.8481], ["N", 0.4068, 0.5386, 0.7012], ["Si", 0.101, 0.1264, 0.8118], ["N", 0.1772, 0.4385, 0.8205], ["Si", 0.9862, 0.8105, 0.9504], ["O", 0.0989, 0.7729, 0.9638], ["N", 0.236, 0.3729, 0.8808], ["Si", 0.2458, 0.489, 0.6853], ["Zr", 0.4421, 0.8457, 0.9192], ["O", 0.2429, 0.7443, 0.8137], ["Si", 0.6755, 0.6863, 0.9496], ["Zr", 0.4568, 0.173, 0.9278], ["Zr", 0.5824, 0.2401, 0.7948], ["Zr", 0.1338, 0.136, 0.9347], ["Zr", 0.1973, 0.0533, 0.6878], ["N", 0.2409, 0.7557, 0.9036], ["O", 0.8382, 0.53, 0.9125], ["O", 0.0422, 0.0642, 0.6591], ["O", 0.737, 0.2531, 0.9214], ["O", 0.0062, 0.8158, 0.9155], ["O", 0.5817, 0.3931, 0.7123], ["O", 0.1114, 0.1449, 0.7145], ["N", 0.5763, 0.5111, 0.6608], ["O", 0.674, 0.8216, 0.9614], ["O", 0.0581, 0.1926, 0.7844], ["Si", 0.5385, 0.349, 0.675], ["O", 0.5328, 0.5457, 0.9601], ["O", 0.3714, 0.114, 0.7801], ["O", 0.7923, 0.8024, 0.8077], ["O", 0.9686, 0.7022, 0.8006], ["O", 0.9058, 0.9073, 0.8767], ["O", 0.4914, 0.0254, 0.8175], ["O", 0.98, 0.3575, 0.769], ["O", 0.7095, 0.025, 0.8424], ["O", 0.8271, 0.6961, 0.9636], ["O", 0.9506, 0.4763, 0.6631], ["O", 0.7872, 0.5846, 0.844], ["Zr", 0.3243, 0.6299, 0.8046], ["O", 0.5666, 0.3882, 0.8141], ["Si", 0.4024, 0.053, 0.7493], ["Zr", 0.2024, 0.9025, 0.8863], ["N", 0.6656, 0.3176, 0.6618], ["O", 0.4245, 0.0154, 0.9006], ["O", 0.9835, 0.1213, 0.8349], ["O", 0.0277, 0.7301, 0.8602], ["O", 0.4518, 0.6579, 0.9004], ["Zr", 0.9163, 0.0654, 0.6923], ["Si", 0.812, 0.3269, 0.6747], ["Si", 0.0695, 0.3274, 0.891], ["O", 0.514, 0.9781, 0.6638], ["O", 0.6877, 0.9975, 0.9088], ["O", 0.6572, 0.7098, 0.8606], ["O", 0.2485, 0.6219, 0.6663], ["N", 0.1397, 0.8434, 0.6681], ["N", 0.8702, 0.6125, 0.7136], ["Si", 0.9386, 0.8281, 0.7903], ["O", 0.2397, 0.0846, 0.9079], ["N", 0.867, 0.8115, 0.7558], ["Zr", 0.4757, 0.4888, 0.7392], ["O", 0.5707, 0.1455, 0.7496], ["Zr", 0.9645, 0.312, 0.8169], ["Zr", 0.6244, 0.5863, 0.8205], ["Zr", 0.0731, 0.6628, 0.6896], ["O", 0.9172, 0.8785, 0.6981], ["O", 0.3439, 0.6486, 0.7593], ["O", 0.321, 0.134, 0.9606], ["O", 0.9464, 0.2819, 0.8664]]}, "structure_after_r2scan": {"lattice_angstrom": [[9.567, 5.524, 0.0], [-9.567, 5.524, 0.0], [0.0, 0.0, 45.077]], "sites_fractional": [["Ga", 0.9983, 0.4964, 0.6217], ["Ga", 0.1657, 0.8364, 0.6266], ["Ga", 0.004, 0.0055, 0.6209], ["Ga", 0.1729, 0.334, 0.6234], ["Ga", 0.327, 0.6624, 0.6257], ["Ga", 0.3398, 0.1734, 0.6235], ["Ga", 0.5077, 0.501, 0.6215], ["Ga", 0.653, 0.8235, 0.6245], ["Ga", 0.5003, 0.997, 0.6244], ["Ga", 0.6665, 0.3286, 0.6195], ["Ga", 0.8301, 0.6655, 0.6164], ["Ga", 0.8334, 0.1674, 0.6223], ["N", 0.1631, 0.6671, 0.6099], ["N", 0.334, 0.0004, 0.6101], ["N", 0.1728, 0.1709, 0.6071], ["N", 0.339, 0.5037, 0.6091], ["N", 0.4913, 0.8277, 0.6086], ["N", 0.5034, 0.3339, 0.6062], ["N", 0.6683, 0.6716, 0.6065], ["N", 0.8271, 0.9956, 0.6105], ["N", 0.6664, 0.1608, 0.6073], ["N", 0.8343, 0.5003, 0.6072], ["N", 0.9995, 0.8345, 0.6086], ["N", 0.0028, 0.3325, 0.6085], ["Ga", 0.1673, 0.6678, 0.566], ["Ga", 0.3338, 0.0002, 0.5663], ["Ga", 0.1689, 0.1686, 0.5647], ["Ga", 0.334, 0.5013, 0.5657], ["Ga", 0.498, 0.8323, 0.5657], ["Ga", 0.4993, 0.3328, 0.5641], ["Ga", 0.6656, 0.6677, 0.5638], ["Ga", 0.8314, 0.9988, 0.5658], ["Ga", 0.6659, 0.1644, 0.5646], ["Ga", 0.8336, 0.4993, 0.5638], ["Ga", 0.002, 0.8347, 0.5647], ["Ga", 0.0009, 0.333, 0.5651], ["N", 0.0, 0.5, 0.5506], ["N", 0.1667, 0.8333, 0.5506], ["N", 0.0, 0.0, 0.5506], ["N", 0.1667, 0.3333, 0.5506], ["N", 0.3333, 0.6667, 0.5506], ["N", 0.3333, 0.1667, 0.5506], ["N", 0.5, 0.5, 0.5506], ["N", 0.6667, 0.8333, 0.5506], ["N", 0.5, 0.0, 0.5506], ["N", 0.6667, 0.3333, 0.5506], ["N", 0.8333, 0.6667, 0.5506], ["N", 0.8333, 0.1667, 0.5506], ["Ga", 0.0, 0.5, 0.5072], ["Ga", 0.1667, 0.8333, 0.5072], ["Ga", 0.0, 0.0, 0.5072], ["Ga", 0.1667, 0.3333, 0.5072], ["Ga", 0.3333, 0.6667, 0.5072], ["Ga", 0.3333, 0.1667, 0.5072], ["Ga", 0.5, 0.5, 0.5072], ["Ga", 0.6667, 0.8333, 0.5072], ["Ga", 0.5, 0.0, 0.5072], ["Ga", 0.6667, 0.3333, 0.5072], ["Ga", 0.8333, 0.6667, 0.5072], ["Ga", 0.8333, 0.1667, 0.5072], ["N", 0.1667, 0.6667, 0.493], ["N", 0.3333, 1.0, 0.493], ["N", 0.1667, 0.1667, 0.493], ["N", 0.3333, 0.5, 0.493], ["N", 0.5, 0.8333, 0.493], ["N", 0.5, 0.3333, 0.493], ["N", 0.6667, 0.6667, 0.493], ["N", 0.8333, 1.0, 0.493], ["N", 0.6667, 0.1667, 0.493], ["N", 0.8333, 0.5, 0.493], ["N", 0.0, 0.8333, 0.493], ["N", 1.0, 0.3333, 0.493], ["Ga", 0.1667, 0.6667, 0.4496], ["Ga", 0.3333, 1.0, 0.4496], ["Ga", 0.1667, 0.1667, 0.4496], ["Ga", 0.3333, 0.5, 0.4496], ["Ga", 0.5, 0.8333, 0.4496], ["Ga", 0.5, 0.3333, 0.4496], ["Ga", 0.6667, 0.6667, 0.4496], ["Ga", 0.8333, 1.0, 0.4496], ["Ga", 0.6667, 0.1667, 0.4496], ["Ga", 0.8333, 0.5, 0.4496], ["Ga", 0.0, 0.8333, 0.4496], ["Ga", 1.0, 0.3333, 0.4496], ["N", 0.0, 0.5, 0.4354], ["N", 0.1667, 0.8333, 0.4354], ["N", 0.0, 0.0, 0.4354], ["N", 0.1667, 0.3333, 0.4354], ["N", 0.3333, 0.6667, 0.4354], ["N", 0.3333, 0.1667, 0.4354], ["N", 0.5, 0.5, 0.4354], ["N", 0.6667, 0.8333, 0.4354], ["N", 0.5, 0.0, 0.4354], ["N", 0.6667, 0.3333, 0.4354], ["N", 0.8333, 0.6667, 0.4354], ["N", 0.8333, 0.1667, 0.4354], ["Ga", 0.0, 0.5, 0.392], ["Ga", 0.1667, 0.8333, 0.392], ["Ga", 0.0, 0.0, 0.392], ["Ga", 0.1667, 0.3333, 0.392], ["Ga", 0.3333, 0.6667, 0.392], ["Ga", 0.3333, 0.1667, 0.392], ["Ga", 0.5, 0.5, 0.392], ["Ga", 0.6667, 0.8333, 0.392], ["Ga", 0.5, 0.0, 0.392], ["Ga", 0.6667, 0.3333, 0.392], ["Ga", 0.8333, 0.6667, 0.392], ["Ga", 0.8333, 0.1667, 0.392], ["N", 0.1667, 0.6667, 0.3778], ["N", 0.3333, 1.0, 0.3778], ["N", 0.1667, 0.1667, 0.3778], ["N", 0.3333, 0.5, 0.3778], ["N", 0.5, 0.8333, 0.3778], ["N", 0.5, 0.3333, 0.3778], ["N", 0.6667, 0.6667, 0.3778], ["N", 0.8333, 1.0, 0.3778], ["N", 0.6667, 0.1667, 0.3778], ["N", 0.8333, 0.5, 0.3778], ["N", 0.0, 0.8333, 0.3778], ["N", 1.0, 0.3333, 0.3778], ["H", 0.3333, 1.0, 0.3551], ["H", 0.1667, 0.1667, 0.3551], ["H", 0.3333, 0.5, 0.3551], ["H", 0.5, 0.8333, 0.3551], ["H", 0.6667, 0.6667, 0.3551], ["H", 0.6667, 0.1667, 0.3551], ["H", 0.8333, 0.5, 0.3551], ["H", 0.0, 0.8333, 0.3551], ["H", 1.0, 0.3333, 0.3551], ["Ga", 0.9902, 0.4929, 0.0003], ["Ga", 0.1665, 0.8281, 0.0032], ["Ga", 0.9999, 0.9987, 0.0039], ["Ga", 0.1766, 0.3371, 0.995], ["Ga", 0.3364, 0.6711, 0.9956], ["Ga", 0.3325, 0.1627, 0.0003], ["Ga", 0.5005, 0.503, 0.0003], ["Ga", 0.6662, 0.8366, 0.0019], ["Ga", 0.5074, 0.0041, 0.9948], ["Ga", 0.6641, 0.3359, 0.9998], ["Ga", 0.8323, 0.6673, 0.0062], ["Ga", 0.8348, 0.1667, 0.9996], ["N", 0.1632, 0.6584, 0.0138], ["N", 0.3368, 0.9963, 0.0133], ["N", 0.1675, 0.1678, 0.0138], ["N", 0.3348, 0.5042, 0.0127], ["N", 0.4993, 0.837, 0.0133], ["N", 0.497, 0.3338, 0.0137], ["N", 0.6654, 0.6677, 0.0161], ["N", 0.8347, 0.001, 0.0152], ["N", 0.6686, 0.1709, 0.0134], ["N", 0.8298, 0.499, 0.0156], ["N", 0.0016, 0.8337, 0.0168], ["N", 0.0055, 0.3329, 0.0122], ["Ga", 0.1668, 0.6644, 0.0571], ["Ga", 0.3355, 0.9999, 0.057], ["Ga", 0.1677, 0.1686, 0.0573], ["Ga", 0.3327, 0.5009, 0.0563], ["Ga", 0.4984, 0.8339, 0.0566], ["Ga", 0.4998, 0.3338, 0.0573], ["Ga", 0.6651, 0.6666, 0.0588], ["Ga", 0.833, 0.0004, 0.0582], ["Ga", 0.6661, 0.1663, 0.0567], ["Ga", 0.8329, 0.4986, 0.0586], ["Ga", 0.001, 0.834, 0.0594], ["Ga", 0.0017, 0.3329, 0.0564], ["N", 0.0, 0.5, 0.0718], ["N", 0.1667, 0.8333, 0.0718], ["N", 0.0, 0.0, 0.0718], ["N", 0.1667, 0.3333, 0.0718], ["N", 0.3333, 0.6667, 0.0718], ["N", 0.3333, 0.1667, 0.0718], ["N", 0.5, 0.5, 0.0718], ["N", 0.6667, 0.8333, 0.0718], ["N", 0.5, 0.0, 0.0718], ["N", 0.6667, 0.3333, 0.0718], ["N", 0.8333, 0.6667, 0.0718], ["N", 0.8333, 0.1667, 0.0718], ["Ga", 0.0, 0.5, 0.1152], ["Ga", 0.1667, 0.8333, 0.1152], ["Ga", 0.0, 0.0, 0.1152], ["Ga", 0.1667, 0.3333, 0.1152], ["Ga", 0.3333, 0.6667, 0.1152], ["Ga", 0.3333, 0.1667, 0.1152], ["Ga", 0.5, 0.5, 0.1152], ["Ga", 0.6667, 0.8333, 0.1152], ["Ga", 0.5, 0.0, 0.1152], ["Ga", 0.6667, 0.3333, 0.1152], ["Ga", 0.8333, 0.6667, 0.1152], ["Ga", 0.8333, 0.1667, 0.1152], ["N", 0.1667, 0.6667, 0.1294], ["N", 0.3333, 1.0, 0.1294], ["N", 0.1667, 0.1667, 0.1294], ["N", 0.3333, 0.5, 0.1294], ["N", 0.5, 0.8333, 0.1294], ["N", 0.5, 0.3333, 0.1294], ["N", 0.6667, 0.6667, 0.1294], ["N", 0.8333, 1.0, 0.1294], ["N", 0.6667, 0.1667, 0.1294], ["N", 0.8333, 0.5, 0.1294], ["N", 0.0, 0.8333, 0.1294], ["N", 1.0, 0.3333, 0.1294], ["Ga", 0.1667, 0.6667, 0.1728], ["Ga", 0.3333, 1.0, 0.1728], ["Ga", 0.1667, 0.1667, 0.1728], ["Ga", 0.3333, 0.5, 0.1728], ["Ga", 0.5, 0.8333, 0.1728], ["Ga", 0.5, 0.3333, 0.1728], ["Ga", 0.6667, 0.6667, 0.1728], ["Ga", 0.8333, 1.0, 0.1728], ["Ga", 0.6667, 0.1667, 0.1728], ["Ga", 0.8333, 0.5, 0.1728], ["Ga", 0.0, 0.8333, 0.1728], ["Ga", 1.0, 0.3333, 0.1728], ["N", 0.0, 0.5, 0.187], ["N", 0.1667, 0.8333, 0.187], ["N", 0.0, 0.0, 0.187], ["N", 0.1667, 0.3333, 0.187], ["N", 0.3333, 0.6667, 0.187], ["N", 0.3333, 0.1667, 0.187], ["N", 0.5, 0.5, 0.187], ["N", 0.6667, 0.8333, 0.187], ["N", 0.5, 0.0, 0.187], ["N", 0.6667, 0.3333, 0.187], ["N", 0.8333, 0.6667, 0.187], ["N", 0.8333, 0.1667, 0.187], ["Ga", 0.0, 0.5, 0.2305], ["Ga", 0.1667, 0.8333, 0.2305], ["Ga", 0.0, 0.0, 0.2305], ["Ga", 0.1667, 0.3333, 0.2305], ["Ga", 0.3333, 0.6667, 0.2305], ["Ga", 0.3333, 0.1667, 0.2305], ["Ga", 0.5, 0.5, 0.2305], ["Ga", 0.6667, 0.8333, 0.2305], ["Ga", 0.5, 0.0, 0.2305], ["Ga", 0.6667, 0.3333, 0.2305], ["Ga", 0.8333, 0.6667, 0.2305], ["Ga", 0.8333, 0.1667, 0.2305], ["N", 0.1667, 0.6667, 0.2447], ["N", 0.3333, 1.0, 0.2447], ["N", 0.1667, 0.1667, 0.2447], ["N", 0.3333, 0.5, 0.2447], ["N", 0.5, 0.8333, 0.2447], ["N", 0.5, 0.3333, 0.2447], ["N", 0.6667, 0.6667, 0.2447], ["N", 0.8333, 1.0, 0.2447], ["N", 0.6667, 0.1667, 0.2447], ["N", 0.8333, 0.5, 0.2447], ["N", 0.0, 0.8333, 0.2447], ["N", 1.0, 0.3333, 0.2447], ["H", 0.3333, 1.0, 0.2673], ["H", 0.1667, 0.1667, 0.2673], ["H", 0.3333, 0.5, 0.2673], ["H", 0.5, 0.8333, 0.2673], ["H", 0.6667, 0.6667, 0.2673], ["H", 0.6667, 0.1667, 0.2673], ["H", 0.8333, 0.5, 0.2673], ["H", 0.0, 0.8333, 0.2673], ["H", 1.0, 0.3333, 0.2673], ["N", 0.5876, 0.7676, 0.6647], ["O", 0.3284, 0.0553, 0.7211], ["O", 0.7089, 0.6949, 0.9153], ["O", 0.8459, 0.2, 0.6645], ["O", 0.8321, 0.1453, 0.9597], ["O", 0.2552, 0.2431, 0.8286], ["Si", 0.8467, 0.7441, 0.7208], ["O", 0.4642, 0.3532, 0.9139], ["N", 0.0885, 0.9731, 0.8016], ["O", 0.0149, 0.9684, 0.9617], ["Si", 0.9572, 0.6245, 0.8332], ["N", 0.5394, 0.03, 0.9528], ["Zr", 0.1177, 0.3017, 0.744], ["O", 0.6693, 0.674, 0.7157], ["O", 0.5489, 0.8132, 0.8054], ["Si", 0.3335, 0.7629, 0.739], ["Si", 0.5657, 0.6242, 0.6835], ["O", 0.7112, 0.9776, 0.703], ["Si", 0.7976, 0.4155, 0.9369], ["Zr", 0.2529, 0.9213, 0.8078], ["Zr", 0.1381, 0.6241, 0.9349], ["O", 0.1477, 0.4556, 0.7127], ["O", 0.0068, 0.1708, 0.908], ["O", 0.3669, 0.8978, 0.7607], ["O", 0.6597, 0.3643, 0.9592], ["O", 0.1958, 0.358, 0.6632], ["O", 0.9257, 0.1932, 0.7241], ["N", 0.4321, 0.5459, 0.8407], ["O", 0.6831, 0.4419, 0.7573], ["Si", 0.7444, 0.4517, 0.7242], ["O", 0.3168, 0.3438, 0.7535], ["N", 0.3274, 0.6882, 0.9541], ["N", 0.3741, 0.2076, 0.6653], ["O", 0.0853, 0.4459, 0.9146], ["O", 0.9593, 0.4847, 0.8283], ["O", 0.5535, 0.6, 0.7791], ["Zr", 0.3715, 0.4594, 0.9221], ["Si", 0.5622, 0.9279, 0.8304], ["Si", 0.5068, 0.6804, 0.8663], ["O", 0.7432, 0.0104, 0.7668], ["N", 0.2267, 0.3314, 0.9543], ["O", 0.1816, 0.7199, 0.7268], ["Si", 0.5643, 0.8876, 0.6859], ["O", 0.9369, 0.4743, 0.9596], ["Zr", 0.8583, 0.0532, 0.8723], ["O", 0.4834, 0.8147, 0.8586], ["O", 0.7584, 0.2408, 0.7978], ["O", 0.7954, 0.3375, 0.7127], ["Si", 0.2723, 0.3875, 0.8441], ["Zr", 0.7899, 0.198, 0.7529], ["O", 0.4518, 0.8177, 0.7134], ["Si", 0.7066, 0.1064, 0.9366], ["Zr", 0.6927, 0.8182, 0.771], ["Zr", 0.842, 0.71, 0.8834], ["O", 0.2756, 0.9911, 0.847], ["N", 0.4141, 0.5303, 0.7025], ["Si", 0.1065, 0.1294, 0.8117], ["N", 0.1822, 0.4383, 0.8209], ["Si", 0.9899, 0.8153, 0.95], ["O", 0.1014, 0.7771, 0.9639], ["N", 0.2381, 0.3736, 0.8818], ["Si", 0.2572, 0.4889, 0.6859], ["Zr", 0.4474, 0.8484, 0.9189], ["O", 0.2516, 0.7411, 0.8145], ["Si", 0.6804, 0.6938, 0.9492], ["Zr", 0.4613, 0.1757, 0.9273], ["Zr", 0.5747, 0.224, 0.7991], ["Zr", 0.1416, 0.1403, 0.9343], ["Zr", 0.2039, 0.0529, 0.6881], ["N", 0.2471, 0.7605, 0.9039], ["O", 0.8386, 0.5351, 0.9127], ["O", 0.0444, 0.0599, 0.6593], ["O", 0.7356, 0.2578, 0.9213], ["O", 0.0132, 0.8206, 0.9153], ["O", 0.5793, 0.3814, 0.7091], ["O", 0.1162, 0.1422, 0.7143], ["N", 0.581, 0.5096, 0.66], ["O", 0.6763, 0.8272, 0.9615], ["O", 0.0708, 0.198, 0.7838], ["Si", 0.5395, 0.3438, 0.6731], ["O", 0.5388, 0.5523, 0.9597], ["O", 0.3698, 0.1091, 0.7808], ["O", 0.7939, 0.7923, 0.8074], ["O", 0.99, 0.7119, 0.8014], ["O", 0.9162, 0.9134, 0.8758], ["O", 0.4938, 0.0201, 0.8185], ["O", 0.98, 0.3521, 0.7684], ["O", 0.7156, 0.0295, 0.8422], ["O", 0.831, 0.7024, 0.9637], ["O", 0.9531, 0.471, 0.6637], ["O", 0.7987, 0.59, 0.8436], ["Zr", 0.3319, 0.6274, 0.8044], ["O", 0.57, 0.379, 0.8181], ["Si", 0.4095, 0.0566, 0.75], ["Zr", 0.2096, 0.9081, 0.8856], ["N", 0.6684, 0.3128, 0.661], ["O", 0.4302, 0.0195, 0.8998], ["O", 0.9861, 0.1247, 0.834], ["O", 0.0369, 0.7326, 0.8609], ["O", 0.4592, 0.6602, 0.901], ["Zr", 0.9193, 0.0616, 0.693], ["Si", 0.8127, 0.3231, 0.6756], ["Si", 0.0719, 0.3296, 0.8917], ["O", 0.5207, 0.9751, 0.6641], ["O", 0.6926, 0.004, 0.9088], ["O", 0.6639, 0.7085, 0.8606], ["O", 0.2592, 0.6212, 0.6662], ["N", 0.1432, 0.8389, 0.6683], ["N", 0.8742, 0.609, 0.7116], ["Si", 0.9434, 0.8268, 0.7904], ["O", 0.2459, 0.0897, 0.907], ["N", 0.8707, 0.8041, 0.7561], ["Zr", 0.4946, 0.4746, 0.741], ["O", 0.5787, 0.1554, 0.7519], ["Zr", 0.9711, 0.3145, 0.8162], ["Zr", 0.6257, 0.5772, 0.8212], ["Zr", 0.0797, 0.6582, 0.6899], ["O", 0.915, 0.8745, 0.6985], ["O", 0.3383, 0.6465, 0.7597], ["O", 0.3234, 0.1347, 0.9602], ["O", 0.9504, 0.2821, 0.8668]]}, "definitions": "The barrier for holes is the channel's valence edge less the insulator's, and that for electrons is the insulator's conduction edge less the channel's. By our own rule, the glass's valence edge passes over one filled level for every 20 anions, which in oxides usually puts it 0.2 to 0.7 eV under the highest, and with nitrogen can put it further. Its conduction edge passes over up to as many empty levels that are spread over fewer than ten atoms.", "run_times": ["r²SCAN and HSE06 on the channel's crystal (4 atoms): 11 s on 16 vCPUs (Intel Xeon).", "melt, quench and vibrations of the glass with PET-MAD, 6 runs (107 atoms): 1,983 to 2,077 s each on 4 vCPUs (AMD EPYC).", "r²SCAN relaxation of the glass in the DFT code, 6 runs (107 atoms): 164 to 730 s each on 16 vCPUs (AMD EPYC, Intel Xeon).", "levels of the glass in the DFT code, once with HSE06 and twice with dielectric-dependent PBE0, 6 runs (107 atoms): 337 to 569 s each on 16 vCPUs (Intel Xeon).", "melt and quench of the insulator on the channel with PET-MAD, 10 runs (289 atoms): 852 to 2,166 s each on 16 vCPUs (AMD EPYC, Intel Xeon).", "r²SCAN relaxation of the stack in the DFT code, 10 runs (379 atoms): 428 to 929 s each on 16 vCPUs (Intel Xeon)."]}